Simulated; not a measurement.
{"formula": "CsMnIO6", "space_group": "P312", "property": "altermagnetism and spin splitting", "method": {"name": "r²SCAN", "program": "dft", "known_error": "Its classing of a given order agreed with a second analysis for all 137 antiferromagnets in our tests, so it is as sure as the calculated order and structure."}, "notes": ["These values belong to the calculated collinear order, which may well not be the real one, and another order would have others.", "The values leave out spin–orbit coupling.", "The remaining notes are on the crystal's structure and ground state.", "r²SCAN can choose the wrong magnetic order, or give one to a crystal that really has none."], "caution": "The crystal's structure or ground state is in some doubt; see the notes after the results.", "values": {"is_altermagnet": false, "largest_spin_moment_within_a_sphere_μB": 2.49}, "structure": {"cell": {"a": 5.039, "c": 6.857}, "sites": [["Cs", "1a", 0, 0, 0], ["Mn", "1d", "1/3", "2/3", 0.5], ["I", "1f", "2/3", "1/3", 0.5], ["O", "6l", 0.3821, 0.0019, 0.6549]], "relaxed_in": "r²SCAN", "starting_structure": "a calculated one, made by putting other elements into a structure from the Materials Project or the Crystallography Open Database and relaxing it with the learned potential PET-OMat"}, "ground_state": {"method": "r²SCAN", "program": "dft", "energy_above_hull_meV_per_atom": 0, "magnetic_order": "antiferromagnetic"}, "notes_on_the_results": {"notes": ["In the calculated order, spins are opposed in 2/3 of the Mn–Mn pairs at 5.04 Å and in none at 6.86 Å. The real crystal's pattern can be another.", "It isn't an altermagnet, since a translation takes one spin's atoms to the other's, which makes the two spins' bands the same at every k-point. None of the orders that were searched is one.", "The remaining notes are on the crystal's structure and ground state.", "Without a U, the gap in r²SCAN of a compound with moments on an open d shell can be several times too narrow."]}}